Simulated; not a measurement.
{"formula": "KCeCoS3", "space_group": "Cmcm", "property": "relaxed structure and formation energy", "method": {"name": "r²SCAN", "program": "dft", "known_error": "On magnetic metals in our tests, it missed measured formation enthalpies by 0.08 eV per atom and volumes by 2% on average. Its competing phases and elements may have used any of our builds. Put on one zero, their energies agreed within 0.13 meV per atom in nine of ten, but about one magnetic run in fifty ended in another state."}, "notes": ["A learned potential took the relaxation's first steps, and DFT finished it. No distortion of lower symmetry was looked for, except any that an order of spins or orbitals brings, so the crystal may be unstable against one.", "The hull is built from a list of measured and predicted phases of these elements, in the same method. Most of those were relaxed by a learned potential and then loosely by DFT, which in a few left the potential's cell as it was.", "In our tests the cohesive energies of 22 transition metals missed by 0.4 eV per atom on average, and a compound carries its elements' errors in proportion.", "A label such as S1 counts that element's sites, in the structure's order.", "Our list of phases has no other structure of this formula, so none was compared.", "r²SCAN leaves the 4f electron of trivalent Ce at the Fermi level, which can make an insulator a metal. A partly filled 4f shell has several states in r²SCAN, and a calculation can end in one that is up to 0.1 eV per atom above the lowest.", "Without a U, r²SCAN can turn an insulating sulfide or selenide with moments into a metal, as r²SCAN did GaV₄S₈ in our tests, though most such metals had no gap in HSE06 either.", "r²SCAN can give a metal moments that are too large, or that the real one lacks, and can choose the wrong order.", "The moment on Ce is the spin alone, without the orbital moment, which opposes the spin and is usually larger."], "caution": "Some of these results are doubtful; see the notes after them.", "structure": {"cell": {"a": 4.04, "b": 13.997, "c": 10.697}, "sites": [["K", "4c", 0, 0.2589, 0.25], ["Ce", "4a", 0, 0, 0], ["Co", "4c", 0, 0.5331, 0.25], ["S", "4c", 0, 0.9388, 0.25], ["S", "8f", 0, 0.3751, 0.575]], "relaxed_in": "r²SCAN", "before_relaxation": {"source": "a calculated one from the Alexandria database", "space_group": "Cmcm", "cell": {"a": 3.984, "b": 14.043, "c": 10.541}, "sites": [["K", "4c", 0, 0.2572, 0.25], ["Ce", "4a", 0, 0, 0], ["Co", "4c", 0, 0.5287, 0.25], ["S", "4c", 0, 0.9409, 0.25], ["S", "8f", 0, 0.378, 0.5748]]}}, "values": {"formation_energy_eV_per_atom": -1.576, "energy_above_hull_meV_per_atom": 32, "cohesive_energy_eV_per_atom": 4.65, "band_gap_eV": 0.0, "states_at_fermi_level_per_eV_per_atom": 0.38, "unenhanced_sommerfeld_coefficient_mJ_per_K2_per_mol_of_atoms": 0.89, "density_g_per_cm3": 3.67, "volume_Å3_per_atom": 25.21, "magnetic_order": "antiferromagnetic", "kind_of_order_is_decided_in_this_method": false, "net_moment_μB_per_formula_unit": 0.0, "dimensions_of_bonding": 3, "is_polar": false, "nearest_neighbours_Å": {"Co–S": 2.27, "Ce–S": 2.79, "K–S": 3.23}, "neighbours": {"K": "8 S (2 at 3.23, 4 at 3.33 and 2 at 3.84 Å) and 3 Co (2 at 3.75 and 1 at 3.84 Å) [1 more S at 4.48 Å]", "Ce": "6 S (4 at 2.79 and 2 at 2.81 Å) and 4 Co at 3.38 Å [CeS₆ octahedron, angles 85 to 95°]", "Co": "4 S (2 at 2.27 and 2 at 2.41 Å) and 4 Ce at 3.38 Å [CoS₄ tetrahedron]", "S1": "2 Co at 2.41 Å (114° apart), 2 Ce at 2.81 Å and 2 K at 3.23 Å", "S2": "1 Co at 2.27 Å, 2 Ce at 2.79 Å and 3 K (2 at 3.33 and 1 at 3.84 Å)"}, "lowest_mixture_of_other_formulas": [{"formula": "KCeS2", "space_group": "R-3m", "share_of_atoms": 0.667, "formation_energy_eV_per_atom": -2.158, "structure_is_from": "the Materials Project"}, {"formula": "CoS", "space_group": "F-43m", "share_of_atoms": 0.333, "formation_energy_eV_per_atom": -0.51, "structure_is_from": "our own calculations"}], "energy_above_that_mixture_meV_per_atom": 32}, "notes_on_the_results": {"notes": ["The states at the Fermi level are averaged over about 0.1 eV. Its bands overlap so little that this average may be what gives it most of them, so they and the Sommerfeld coefficient are only rough.", "Through its 6 S, Ce shares edges with 2 Ce and 4 Co, and corners with 2 Ce (Ce–S–Ce 144°). Through its 4 S, Co shares edges with 4 Ce, and corners with 2 Co (Co–S–Co 114°). That count leaves out K.", "The formation energy is relative to bcc K, fcc Ce, ferromagnetic fcc Co (lower in r²SCAN than its usual form) and orthorhombic S₈.", "The magnetic order is undecided, since the lowest states are too close to rank with confidence.", "Any gap is under 0.05 eV, as the valence and conduction bands touch or nearly do. They are at most 0.01 eV apart."]}, "run_times": {"relaxation_and_ground_state": ["The learned potential PET-OMat, first guess at the structure, which DFT may not use (12 atoms): 11 s on 4 vCPUs (AMD EPYC).", "r²SCAN single point (12 atoms, 48 k-points, spin-polarised): 2.4 min on 4 vCPUs (Intel Xeon).", "r²SCAN single point (12 atoms, 120 k-points, spin-polarised, light settings): 94 s on 16 vCPUs (Intel Xeon).", "r²SCAN relaxation (12 atoms, 144 k-points, spin-polarised, 6 steps): 22 s on 16 vCPUs (AMD EPYC).", "r²SCAN single point, 4 runs (12 atoms, 120 k-points, light settings): from 26 s to 63 s (spin-polarised) on 4 vCPUs (Intel Xeon), summing to 2.8 min.", "r²SCAN single point, 10 runs (spin-polarised): from 12 s (12 atoms, 144 k-points, light settings) to 54 s (24 atoms, 72 k-points, light settings) on 16 vCPUs, summing to 4.8 min.", "r²SCAN single point with band energies (24 atoms, 144 k-points, bands at 100 k-points, spin-polarised): 65 s on 16 vCPUs (Intel Xeon).", "Together these used 2.4 vCPU-hours."]}}